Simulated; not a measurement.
{"formula": "Ra2Fe2OSe2F2", "space_group": "I4/mmm", "property": "Bader charges", "method": {"name": "r²SCAN, with Bader's analysis of the density", "program": "our DFT code", "known_error": "In our tests on over 100 crystals, our DFT code's and VASP's mean charges of an element differed by 0.01 e in the median, and by about 0.3 e at most, in perchlorates, where our DFT code's match a calculation with all the electrons."}, "notes": ["A Bader charge is not an oxidation state: in a salt it's usually smaller, and in an alloy it also counts how the atoms share the space.", "Our own script averages the atoms' charges, and gives any maximum of the density on a bond between two like atoms of a non-metal or metalloid to those atoms.", "The values leave out spin–orbit coupling.", "The remaining notes are on the crystal's structure and ground state.", "Nearly all the compounds of Ra from which the hull is built are copies of like elements' compounds, so a missing competing phase is likelier than usual.", "r²SCAN can choose the wrong magnetic order, or give one to a crystal that really has none.", "r²SCAN puts the magnetic metals Cr, Fe and Co too low in energy beside many of their compounds, so this crystal's energy above the hull may be too high."], "caution": "The crystal's structure or ground state is in some doubt; see the notes after the results.", "values": {"mean_charges_e": {"Ra": 1.62, "Fe": 1.15, "O": -1.35, "Se": -1.22, "F": -0.87}, "mean_basin_volumes_Å3": {"Ra": 27.3, "Fe": 11.4, "O": 13.6, "Se": 30.3, "F": 15.0}}, "structure": {"cell": {"a": 4.219, "c": 20.396}, "sites": [["Ra", "4e", 0, 0, 0.1675], ["Fe", "4c", 0, 0.5, 0], ["O", "2a", 0, 0, 0], ["Se", "4e", 0, 0, 0.4153], ["F", "4d", 0, 0.5, 0.25]], "relaxed_in": "r²SCAN", "starting_structure": "a guess, made by putting other elements into another crystal's structure, with its cell estimated from like compounds, by learned potentials and a fit to DFT's volumes"}, "ground_state": {"method": "r²SCAN", "program": "our DFT code", "energy_above_hull_meV_per_atom": 56, "magnetic_order": "antiferromagnetic"}, "notes_on_the_results": {"notes": ["The remaining notes are on the crystal's structure and ground state.", "Without a U, the gap in r²SCAN of a compound with moments on an open d shell can be several times too narrow."]}, "run_times": {"this_property": ["Our DFT code, r²SCAN single point with Bader charges (36 atoms, 50 k-points, spin-polarised): 2.1 min on 16 vCPUs (Intel Xeon)."]}}